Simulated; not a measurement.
{"formula": "ZnTiO3", "space_group": "R3c", "property": "point defect", "of": {"defect": "O vacancy"}, "method": {"name": "DD-RSH-CAM supercell at one k-point, with the atoms held where r²SCAN left them after a search in PBEsol, and corrected for its size", "program": "Our DFT code for the hybrid's energies, with VASP 6.6.1 for the search and the defect's orbitals, our DFT code for the band gap and the permittivities, and pydefect 0.10.1 for the correction", "known_error": "Seven anion vacancies' levels were 0.2 eV from measured ones on average. Those checks against measurement, and any on this hybrid's levels in the notes, took its energies from VASP, and weren't repeated with our DFT code's, which are used here."}, "notes": ["Charges from +2 to −2 were calculated, in a supercell of 80 atoms whose images lie 10.2 Å apart. There, at one mean-value k-point, away from Γ, VASP relaxed ten defect structures with PBEsol, and then, with r²SCAN, the best at each charge that the defect held. A relaxation stops, often at its first step in the second functional, once it is predicted to gain under 4 meV more in the first or 8 meV in the second, and that gain is counted. One that runs out of steps may have up to 50 meV left. The size correction (after Kumagai and Oba) uses a static permittivity of 28 to 37 by axis.", "The remaining notes are on the crystal's structure and ground state.", "A real form can lie above another if it is made at high pressure or temperature. DFT can also misrank two forms, as r²SCAN puts rutile above anatase, and hcp Co above bcc.", "In a wide-gap oxide of Ti, V, Nb, Ta, Mo or W, the gap in r²SCAN is typically 0 to 15% below the measured edge of absorption, by our tests."], "caution": "Some of these results are doubtful; see the notes after them.", "values": {"host_band_gap_eV": 5.68, "stable_charges": [2, 0, -1], "further_charges_may_be_stable": true, "transition_levels": [{"charges": "+2/0", "above_valence_band_eV": 4.15, "below_conduction_band_eV": 1.53}, {"charges": "0/-1", "above_valence_band_eV": 4.62, "below_conduction_band_eV": 1.06}]}, "structure": {"cell": {"a": 5.083, "c": 13.752}, "sites": [["Zn", "6a", 0, 0, 0], ["Ti", "6a", 0, 0, 0.2204], ["O", "18b", 0.0429, 0.3434, 0.2829]], "relaxed_in": "r²SCAN", "starting_structure": "a calculated one from the Materials Project"}, "ground_state": {"method": "r²SCAN", "program": "our DFT code", "energy_above_hull_meV_per_atom": 35, "magnetic_order": "none"}, "notes_on_the_results": {"notes": ["VASP then ran DD-RSH-CAM on four of the defect's structures and on the perfect cell, with the atoms held. Those are the states that were stable in r²SCAN or might become so, and the hybrid hasn't tested any other charge. The valence-band top is the perfect cell's highest level, moved by r²SCAN's step from its k-point to the true top, and the gap of 5.7 eV is DD-RSH-CAM's by our DFT code. DD-RSH-CAM's share of exact exchange falls from 100% at short range to 18% at long range, which is the inverse of the crystal's electronic permittivity, and is half way between at 0.3 Å. Where a band edge is made of d levels whose shell isn't full, DD-RSH-CAM's gap can be far too wide: by 1 to 3 eV in the monoxides from MnO to NiO (Liu et al., 2020, J. Phys.: Condens. Matter 32, 015502). In our tests it is 0.7 eV too wide in TiO₂, whose shell is empty, and in LiCoO₂, whose cobalt has no moment, it is 6.5 eV where HSE06 gives 4.2. Our DFT code then ran each of VASP's DD-RSH-CAM supercells again, with its own PAW files, starting from VASP's spins, and sought no other spin. The hybrid's energies and forces, the potentials for its size corrections and the perfect cell's levels are all our DFT code's. VASP's runs give only the shapes and heights of the defect's orbitals, which decide whether a state counts, and the atoms' shares of the spin.", "As the Fermi level rises through the gap, the defect's charge goes from +2 to 0, then −1. (+2/0) lies 4.15 eV above the valence-band top and 1.53 eV below the conduction-band bottom. It takes more than one electron at once, but there the charge +1 lies 0.08 eV higher, so near that a negative U isn't shown. (0/−1) lies 4.62 eV above the valence-band top and 1.06 eV below the conduction-band bottom.", "Counting from the valence-band top, the study from r²SCAN's energies, in HSE06's gap of 4.6 eV, has (+2/0) at 3.26 eV; (0/−1) at 4.39 eV. That puts (+2/0) 1.31 eV and (0/−1) 0.18 eV below HSE06's conduction-band bottom.", "At a charge of +2, its 2 nearest Ti (at first 1.86 to 2.12 Å away) move by 0.2 to 0.4 Å outwards, and its 2 nearest Zn (at first 2.01 to 2.24 Å away) move about 0.2 Å outwards. At a charge of 0, its 2 nearest Ti (at first 1.86 to 2.12 Å away) move about 0.1 Å outwards, and its 2 nearest Zn (at first 2.01 to 2.24 Å away) move by 0.1 to 0.6 Å inwards. At a charge of −1, with one unpaired electron and 92% of the atoms' spin on one Ti, its 2 nearest Ti (at first 1.86 to 2.12 Å away) move about 0.1 Å outwards, and its 2 nearest Zn (at first 2.01 to 2.24 Å away) move by 0.1 to 0.6 Å inwards.", "At a charge of −1, DD-RSH-CAM leaves a force of 1.9 eV/Å, net of any in the perfect cell, on an atom, so that state might gain up to some tenths of an eV by relaxing.", "In the study in r²SCAN, the last electron at a charge of −1 is bound hardly more deeply, if at all, than one that traps itself in the perfect crystal, which gains 0.46 eV with its self-interaction avoided. So it may belong or pass to the host, and that charge may not be stable.", "The remaining notes are on the crystal's structure and ground state.", "Another structure of this formula, one from the Materials Project in space group R-3, lies 26 meV per atom below the crystal."]}, "run_times": {"this_property": ["Our DFT code, r²SCAN DFPT permittivity and Born charges with their ground state (10 atoms, 108 k-points, further k-points of its own for the field's response): 12 s on 4 vCPUs (Intel Xeon 6975P-C).", "Our DFT code, RPA@r²SCAN dielectric matrix at one q-point with its ground state (10 atoms, 9 k-points, 921 empty bands, 150 eV screening cutoff): 12 s on 16 vCPUs (AMD EPYC).", "Our DFT code, DD-RSH-CAM single point (10 atoms, 4×4×4 k-mesh): 11 s on 16 vCPUs (AMD EPYC).", "Our DFT code, DD-RSH-CAM's screened stand-in single point with band energies (10 atoms, 4×4×4 k-mesh, bands at 2 k-points): 13 s on 16 vCPUs (AMD EPYC).", "Our DFT code, r²SCAN single point (10 atoms, 108 k-points): 6 s on 4 vCPUs (Intel Xeon 6975P-C).", "Our DFT code, HSE06 single point with band energies (10 atoms, 4×4×4 k-mesh, bands at 2 k-points): 19 s on 16 vCPUs (AMD EPYC).", "Our DFT code, r²SCAN single point with band energies (10 atoms, 6×6×6 k-mesh, bands at 4 k-points): 11 s on 4 vCPUs (AMD EPYC).", "Our DFT code, r²SCAN DFPT Γ-point phonons, permittivity and Born charges with their ground state (10 atoms, 108 k-points, further k-points of its own for the field's response): 24 s on 4 vCPUs (AMD EPYC 9R45).", "pydefect, finite-size charge corrections, 17 runs: 2 to 4 s each on 4 vCPUs (AMD EPYC), summing to 47 s.", "Our DFT code, DD-RSH-CAM single point of a supercell, 5 runs (1 k-point): from 3.0 min (80 atoms) to 55 min (79 atoms, spin-polarised) on 4 vCPUs (Intel Xeon), summing to 89 min.", "Its runs, timed or not, include those on the perfect crystal, and the semilocal search for the defect's structures."]}}